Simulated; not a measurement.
{"formula": "Li3Ni3IO8", "space_group": "R-3m", "property": "magnetic ordering temperature, exchange couplings and magnons", "method": {"name": "r²SCAN+U (U = 2.4 eV on Ni) fit to collinear orders' energies, with a classical Monte Carlo", "program": "The DFT code and UppASD 6.0.2", "known_error": "On oxides and fluorides with a U it was mostly too low, and came within a quarter of the measured ordering temperature for 7 of 9 in our first test but only 1 of 11 in a second, where it gave 0.1 to 2 times the measured one, and it was far too high for a ferromagnetic iodide."}, "notes": ["These values belong to the calculated collinear order, which may well not be the real one, and another order would have others.", "The couplings are from the energies of collinear orders, with the relaxed crystal held. 14 runs were made, in cells of up to 30 atoms. The k-meshes have 32 to 64 points.", "The model leaves out anisotropy, which can hold a collinear order against a small gain.", "The Curie–Weiss temperature is much rougher than an ordering temperature, and can have the wrong sign where couplings compete.", "A coupling's neighbours are the number of such pairs that an atom of its first site has, on average.", "With the same couplings, quantum spins S would have mean-field and Curie–Weiss temperatures (S + 1)/S times as large as these classical ones.", "With a U the couplings and magnons may still be too strong. Classical spins order too low, which can hide that in the temperature.", "The values leave out spin–orbit coupling.", "The remaining notes are on the crystal's structure and ground state.", "In our tests on oxides of divalent Mn or Ni, the gap in r²SCAN with a U was mostly too narrow, by up to 1.8 eV.", "r²SCAN+U can choose the wrong magnetic order, or give one to a crystal that really has none."], "caution": "Some of these results are doubtful; see the notes after them.", "structure": {"cell": {"a": 6.016, "c": 14.534}, "sites": [["Li", "9d", 0.5, 0, 0.5], ["Ni", "9e", 0.5, 0, 0], ["I", "3a", 0, 0, 0], ["O", "6c", 0, 0, 0.2612], ["O", "18h", 0.1481, 0.8519, 0.0746]], "relaxed_in": "r²SCAN+U (U = 2.4 eV on Ni)", "starting_structure": "a calculated one from the Alexandria database"}, "values": {"neel_temperature_K": null, "mean_field_temperature_K": null, "curie_weiss_temperature_K": 27, "model_keeps_the_order": false, "magnon_bandwidth_meV": null, "mean_spins_with_what_they_induce_μB": {"Ni": 2.0}, "chief_couplings": [{"pair": "Ni–Ni", "distance_Å": 3.01, "neighbours": 4, "spins": "parallel", "J_meV": 3.08}, {"pair": "Ni–Ni", "distance_Å": 5.21, "neighbours": 4, "spins": "parallel", "J_meV": 0.07}, {"pair": "Ni–Ni", "distance_Å": 5.96, "neighbours": 4, "spins": "opposed", "J_meV": -0.12}, {"pair": "Ni–Ni", "distance_Å": 6.02, "neighbours": 2, "spins": "parallel", "J_meV": -1.77}, {"pair": "Ni–Ni", "distance_Å": 6.02, "neighbours": 4, "spins": "parallel", "J_meV": -0.42}]}, "ground_state": {"method": "r²SCAN+U", "program": "dft", "energy_above_hull_meV_per_atom": 55, "magnetic_order": "antiferromagnetic", "kind_of_order_is_decided_in_this_method": false}, "notes_on_the_results": {"notes": ["They are fitted to E = −Σ J e·e over pairs of unit vectors, so a positive J favours parallel spins. There are 7 couplings, out to 6.0 Å, which take in those of longer bonds. Of the couplings, 2 are too small to tell from none, and taken as none. The fit misses the energies by 0.02 meV per spin, where those energies span 8.9 meV per spin.", "All of one atom's couplings add up to: Ni +7.83 meV. In such a sum each counts as positive where it favours this order. In the model, parallel spins lie 0.47 meV per spin above this order, with the structure held.", "Cooled in UppASD, the model ends in a spiral or canted state, 0.81 meV per spin below this order. That gain is 17.2% of the cooled state's energy. In that state the Ni–Ni pairs at 3.01 Å that are parallel in this order have a mean cosine of +0.52, and the Ni–Ni pairs at 6.02 Å that are parallel in this order have a mean cosine of −0.28.", "In a classical Monte Carlo (UppASD) the cooled state orders at 5.9 K, against 37 K in mean field. Since that state isn't the collinear order that was calculated, neither of its temperatures is given as a value. In one direction its order has next to no stiffness, since its layers or chains are hardly coupled or since couplings cancel, and a lone layer or chain of such spins never quite orders. So the Monte Carlo's figure is only an estimate: the temperature at which the order spreads across the finite sample that was simulated, or across one of its layers. Whether and where the real crystal orders would depend on its anisotropy and on quantum fluctuations, which are left out.", "The remaining notes are on the crystal's structure and ground state.", "The magnetic order is undecided, since the lowest states are too close to rank with confidence.", "The gap depends on the order: in r²SCAN+U and on the same k-points, another state, with a net moment of 6.0 μB per formula unit, has a gap that is 0.12 eV narrower."]}, "run_times": {"this_property": ["r²SCAN+U single point, 4 runs (spin-polarised): from 6 s (15 atoms, 4×4×4 k-mesh) to 9 s (30 atoms, 32 k-points) on 4 vCPUs (AMD EPYC), summing to 32 s.", "r²SCAN+U single point, 10 runs (30 atoms, spin-polarised): from 7 s to 36 s (both of those: 36 k-points) on 16 vCPUs, summing to 2.4 min.", "UppASD, classical Heisenberg Monte Carlo temperature scan with the model's ground state (6 spins and 54 couplings per cell, supercells of some thousands of spins): 98 s on 16 vCPUs (Intel Xeon).", "Together these used 66 vCPU-minutes."]}}